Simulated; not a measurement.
{"formula": "NiScO(BO3)", "space_group": "Pmc2_1", "property": "magnetic ground state among collinear orders", "method": {"name": "r²SCAN+U (U = 2.4 eV on Ni)", "program": "dft", "known_error": "On oxides and halides with a U in our tests, it told rightly whether a magnet has a net moment or is an antiferromagnet in 158 of 184, missed measured ordered moments by 0.3 μB on average, and gave an order to 10 of 11 that really have none. Its competing phases and elements may have used any of our builds. Put on one zero, their energies agreed within 0.13 meV per atom in nine of ten, but about one magnetic run in fifty ended in another state."}, "notes": ["The moments are spins alone, and a site's is that within a sphere whose radius is about 0.4 of its atom's shortest bond.", "A label such as Ni1 counts that element's sites, in the structure's order.", "In our tests on oxides of divalent Mn or Ni, the gap in r²SCAN with a U was mostly too narrow, by up to 1.8 eV."], "caution": "Some of these results are doubtful; see the notes after them.", "structure": {"cell": {"a": 3.207, "b": 9.504, "c": 9.317}, "sites": [["Ni", "2a", 0, 0.0565, 0], ["Ni", "2a", 0, 0.3133, 0.4821], ["Sc", "2b", 0.5, 0.1709, 0.7129], ["Sc", "2b", 0.5, 0.4445, 0.207], ["B", "2a", 0, 0.3707, 0.9357], ["B", "2b", 0.5, 0.1254, 0.274], ["O", "2a", 0, 0.131, 0.5922], ["O", "2a", 0, 0.243, 0.8692], ["O", "2a", 0, 0.3799, 0.0825], ["O", "2a", 0, 0.496, 0.8572], ["O", "2b", 0.5, 0.0035, 0.3574], ["O", "2b", 0.5, 0.1134, 0.1285], ["O", "2b", 0.5, 0.257, 0.3401], ["O", "2b", 0.5, 0.3684, 0.6153]], "relaxed_in": "r²SCAN+U (U = 2.4 eV on Ni)", "starting_structure": "a calculated one from the Materials Project"}, "values": {"magnetic_order": "ferrimagnetic", "kind_of_order_is_decided_in_this_method": true, "net_moment_μB_per_formula_unit": 0.0, "site_moments_μB": {"Ni1": 1.7, "Ni2": -1.69, "O5": 0.05, "O6": 0.05, "O7": -0.05, "O8": -0.08}, "list_of_orders": [{"order": "the ground state's order (spins opposed in none of the Ni1–Ni1 pairs at 3.21 Å, all of the Ni1–Ni2 pairs at 3.52 Å, none of the Ni1–Ni1 pairs at 4.78 Å and none of the Ni2–Ni2 pairs at 5.86 Å)", "energy_meV_per_magnetic_atom": -7.5}, {"order": "spins opposed in none of the Ni1–Ni1 pairs at 3.21 Å, all of the Ni1–Ni2 pairs at 3.52 Å, none of the Ni1–Ni1 pairs at 4.78 Å and all of the Ni2–Ni2 pairs at 5.86 Å", "energy_meV_per_magnetic_atom": -7.1}, {"order": "spins opposed in none of the Ni1–Ni1 pairs at 3.21 Å, all of the Ni1–Ni2 pairs at 3.52 Å, all of the Ni1–Ni1 pairs at 4.78 Å and all of the Ni2–Ni2 pairs at 5.86 Å", "energy_meV_per_magnetic_atom": -6.9}, {"order": "spins opposed in all of the Ni1–Ni1 pairs at 3.21 Å, all of the Ni1–Ni2 pairs at 3.52 Å, none of the Ni1–Ni1 pairs at 4.78 Å and none of the Ni2–Ni2 pairs at 5.86 Å", "energy_meV_per_magnetic_atom": -4.3}, {"order": "parallel spins", "energy_meV_per_magnetic_atom": 0}]}, "ground_state": {"method": "r²SCAN+U", "program": "dft", "energy_above_hull_meV_per_atom": 22}, "notes_on_the_results": {"notes": ["By their coarse meshes of k-points, the list's energies can be several meV off.", "Its opposed Ni moments are equal, as in an antiferromagnet, and it counts as ferrimagnetic only because no symmetry relates their sites. Spins are parallel out to 3.21 Å, and opposed in all of the Ni1–Ni2 pairs at 3.52 Å and in all at 4.76 Å.", "This is the lowest state found from 19 collinear starts. The list's distances and energies, per Ni, are from rougher runs with fewer k-points, on the structure relaxed from parallel spins. With the full k-points, and relaxed only where that promised a gain, this state lies 7.5 meV per Ni below parallel spins. Relaxing this order promised next to no gain, so its structure is the one to which the parallel start relaxed. The list leaves out further states, from −6.2 up."]}}